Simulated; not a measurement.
{"formula": "V3Fe4Ga", "space_group": "R-3m", "property": "electric field gradients and quadrupole couplings", "method": {"name": "r²SCAN", "program": "dft", "known_error": "In our tests on 74 crystals, none a known magnet or with a U, 83 quadrupole couplings lay typically 10% from the measured ones, but small ones can be far off, and in four salts with nearly degenerate d orbitals Fe's Mössbauer splittings were mostly 1.6 to 3 times too large."}, "notes": ["The gradients are for atoms at rest. Vzz is the tensor's principal value of largest size. A coupling is the size of eQVzz/h, for the isotope's tabulated quadrupole moment Q (Stone, IAEA, INDC(NDS)-0833, 2021). A site's number counts its element's sites in the structure's order.", "The gradients are those of the magnetic state, whose order, uneven filling of the orbitals or slight distortion can give a site a gradient or an asymmetry that the structure's symmetry forbids. Where it makes a site's atoms differ, the largest is given. An NQR line leaves out the hyperfine field of that order, which would split it.", "The remaining notes are on the crystal's structure and ground state.", "r²SCAN puts the magnetic metals Cr, Fe and Co too low in energy beside many of their compounds, so one that has been made can seem unstable, most of all where that element is among its competing phases.", "r²SCAN can give a metal moments that are too large, or that the real one lacks, and can choose the wrong order."], "values": {"sites": {"V1": {"Vzz_1e21_V_per_m2": -0.64, "asymmetry": 0.0, "isotope": "51V", "quadrupole_coupling_size_MHz": 0.799, "highest_NQR_line_MHz": 0.171}, "V2": {"Vzz_1e21_V_per_m2": 0.58, "asymmetry": 0.0, "isotope": "51V", "quadrupole_coupling_size_MHz": 0.734, "highest_NQR_line_MHz": 0.157}, "Fe1": {"Vzz_1e21_V_per_m2": 0.95, "asymmetry": 0.0}, "Fe2": {"Vzz_1e21_V_per_m2": 1.97, "asymmetry": 0.0}, "Ga": {"Vzz_1e21_V_per_m2": 1.04, "asymmetry": 0.0, "Vzz_axis": "along c (towards a neighbouring Fe)", "isotope": "69Ga", "quadrupole_coupling_size_MHz": 4.28, "highest_NQR_line_MHz": 2.14}}}, "structure": {"cell": {"a": 4.126, "c": 20.44}, "sites": [["V", "3a", 0, 0, 0], ["V", "6c", 0, 0, 0.2457], ["Fe", "6c", 0, 0, 0.12], ["Fe", "6c", 0, 0, 0.3728], ["Ga", "3b", 0, 0, 0.5]], "relaxed_in": "r²SCAN", "starting_structure": "a calculated one from the Alexandria database"}, "ground_state": {"method": "r²SCAN", "program": "dft", "energy_above_hull_meV_per_atom": 69, "magnetic_order": "ferrimagnetic"}, "notes_on_the_results": {"notes": ["By Löwdin's projections, Ga's p orbital along the axis of Vzz holds 1.03 electrons, and the two across it 1.04 each on average. These counts move charge from anions to cations, so they compare only between sites with like neighbours, and to about 0.03 electron. In our tests an imbalance of under 0.2 electron followed the gradient poorly.", "At V1, V2, Fe1 and Fe2, a coarser mesh of k-points may change the gradient by up to a quarter, or by 0.04 × 10²¹ V/m² where it is small."]}, "run_times": {"this_property": ["r²SCAN single point with electric field gradients, 2 runs (8 atoms, spin-polarised): 46 s (2,048 k-points) and 79 s (4,000 k-points) on 16 vCPUs (AMD EPYC).", "r²SCAN single point (8 atoms, 864 k-points, spin-polarised): 87 s on 4 vCPUs (AMD EPYC).", "Together these used 39 vCPU-minutes."]}}